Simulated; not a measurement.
{"formula": "ScCoP", "space_group": "P-62m", "property": "magnetic ground state among collinear orders", "method": {"name": "r²SCAN", "program": "dft", "known_error": "On metals of V to Ni other than oxides and halides in our tests, it told rightly whether a magnet has a net moment or is an antiferromagnet in 82 of 96, made strong magnets' net moments 14% too large on average, and gave moments to 13 of 22 that have no magnetic order. Its competing phases and elements may have used any of our builds. Put on one zero, their energies agreed within 0.13 meV per atom in nine of ten, but about one magnetic run in fifty ended in another state."}, "notes": ["The moments are spins alone, and a site's is that within a sphere whose radius is about 0.4 of its atom's shortest bond.", "r²SCAN puts the magnetic metals Cr, Fe and Co too low in energy beside many of their compounds, so one that has been made can seem unstable, most of all where that element is among its competing phases.", "Plain r²SCAN's moments in the antiferromagnetic metals that we tested were about right where the measured ones are large, but 1 to 2 μB too high where those are about 2 μB or less. Plain r²SCAN also gives moments, small or large, to many metals that have no magnetic order."], "caution": "Some of these results are doubtful; see the notes after them.", "structure": {"cell": {"a": 6.269, "c": 3.642}, "sites": [["Sc", "3f", 0.4135, 0, 0], ["Co", "3g", 0.758, 0, 0.5], ["P", "1a", 0, 0, 0], ["P", "2d", "1/3", "2/3", 0.5]], "relaxed_in": "r²SCAN", "starting_structure": "a calculated one from the Alexandria database"}, "values": {"magnetic_order": "antiferromagnetic", "kind_of_order_is_decided_in_this_method": true, "net_moment_μB_per_formula_unit": 0.0, "site_moments_μB": {"Co": [1.12, -1.12]}, "list_of_orders": [{"order": "the ground state's order (spins opposed in all of the Co–Co pairs at 3.62 Å and none at 4.22 Å)", "energy_meV_per_magnetic_atom": -25}, {"order": "spins opposed in all of the Co–Co pairs at 3.62 Å and 2/3 at 4.22 Å", "energy_meV_per_magnetic_atom": -16.3}, {"order": "spins opposed in none of the Co–Co pairs at 3.62 Å and 2/3 at 4.22 Å", "energy_meV_per_magnetic_atom": -6.5}, {"order": "parallel spins", "energy_meV_per_magnetic_atom": 0}]}, "ground_state": {"method": "r²SCAN", "program": "dft", "energy_above_hull_meV_per_atom": 11}, "notes_on_the_results": {"notes": ["By their coarse meshes of k-points, the list's energies can be several meV off.", "The crystal lies 11 meV per atom above another structure of this formula, one from the Materials Project in space group Pnma.", "Spins are parallel out to 2.63 Å, and opposed in all of the Co–Co pairs at 3.64 Å and in none at 4.20 Å. The spins form alternating (001) layers, 3.6 Å apart.", "This is the lowest state found from ten collinear starts. The list's distances and energies, per Co, are from rougher runs with fewer k-points, on the structure relaxed from parallel spins. With the two compared states relaxed and with the full k-points, this state lies 29 meV per Co below parallel spins. The list leaves out the state without moments, which lies at +187."]}}